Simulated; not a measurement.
{"formula": "AgFeF5", "space_group": "C2/c", "property": "electric field gradients and quadrupole couplings", "method": {"name": "r²SCAN+U (U = 2.5 eV on Fe)", "program": "dft", "known_error": "In our tests on 74 crystals, none a known magnet or with a U, 83 quadrupole couplings lay typically 10% from the measured ones, but small ones can be far off, and in four salts with nearly degenerate d orbitals Fe's Mössbauer splittings were mostly 1.6 to 3 times too large."}, "notes": ["The gradients are for atoms at rest. Vzz is the tensor's principal value of largest size. A site's number counts its element's sites in the structure's order.", "The gradients are those of the magnetic state, whose order, uneven filling of the orbitals or slight distortion can give a site a gradient or an asymmetry that the structure's symmetry forbids. Where it makes a site's atoms differ, the largest is given.", "The remaining notes are on the crystal's structure and ground state.", "r²SCAN+U can choose the wrong magnetic order, or give one to a crystal that really has none."], "caution": "The crystal's structure or ground state is in some doubt; see the notes after the results.", "structure": {"cell": {"a": 6.214, "b": 8.904, "c": 7.396, "beta": 100.06}, "sites": [["Ag", "4e", 0, 0.3774, 0.25], ["Fe", "4a", 0, 0, 0], ["F", "4e", 0, 0.9284, 0.25], ["F", "8f", 0.0548, 0.2003, 0.436], ["F", "8f", 0.1877, 0.4685, 0.9343]], "relaxed_in": "r²SCAN+U (U = 2.5 eV on Fe)", "starting_structure": "a calculated one from the Alexandria database"}, "values": {"sites": {"Ag": {"Vzz_1e21_V_per_m2": -12.8, "asymmetry": 0.1, "Vzz_axis": "at 82° to its shortest bond (to F)"}, "Fe": {"Vzz_1e21_V_per_m2": 2.82, "asymmetry": 0.46}, "F1": {"Vzz_1e21_V_per_m2": 9.78, "asymmetry": 0.03}, "F2": {"Vzz_1e21_V_per_m2": 16.0, "asymmetry": 0.08}, "F3": {"Vzz_1e21_V_per_m2": 10.8, "asymmetry": 0.59}}}, "ground_state": {"method": "r²SCAN+U", "program": "dft", "energy_above_hull_meV_per_atom": 73, "magnetic_order": "ferrimagnetic"}, "notes_on_the_results": {"notes": ["By Löwdin's projections, Ag's d orbitals hold 9.36 electrons, and dxy + dx²−y² − (dxz + dyz)/2 − dz² is −0.56, with z along the axis of Vzz. These counts move charge from anions to cations, so they compare only between sites with like neighbours, and to about 0.03 electron. A positive imbalance makes Vzz more positive, but uneven p orbitals, which aren't counted, often outweigh it.", "The remaining notes are on the crystal's structure and ground state.", "Another structure of this formula, one built by analogy with a form of AgCoF₅, in space group C2/c too but with its atoms arranged differently, lies 54 meV per atom below the crystal.", "The crystal has moments on Ag, which has no U, and in our tests on such compounds the gap in r²SCAN+U was typically a third of HSE06's."]}, "run_times": {"this_property": ["r²SCAN+U single point with electric field gradients (14 atoms, 216 k-points, spin-polarised): 22 s on 16 vCPUs (AMD EPYC).", "r²SCAN+U single point (14 atoms, 216 k-points, spin-polarised): 31 s on 16 vCPUs (AMD EPYC).", "Together these used 14 vCPU-minutes."]}}